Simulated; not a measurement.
{"formula": "HfSnO3", "space_group": "R-3", "property": "phonon spectrum", "method": {"name": "harmonic phonons by finite displacements in r²SCAN+rVV10", "program": "The DFT code for the forces and phonopy 4.13 for the interpolation, with our own scripts for the force constants and sums", "known_error": "In our tests of r²SCAN on insulators without moments, the highest optical frequency at Γ, without any longitudinal shift, was typically 1.3% from the measured one (91 crystals) and the entropy at 298 K 1.2% (62), with nine in ten within about 6 and 4%, but one soft polar mode was 30% too low."}, "notes": ["The force constants are from frozen waves at 4 distinct wavevectors, on a superlattice that is at least 10 Å across.", "The LO–TO splitting is from Born charges and ε∞ found by perturbation theory with r²SCAN.", "The sums over the modes are given whether or not the crystal survives to each temperature, and leave out anharmonicity and thermal expansion.", "An instability between the calculated wavevectors could be missed, as could a weak one to a uniform strain.", "The Debye temperature is that of a Debye spectrum with the same mean frequency, and can lie far from the usual one, which rests on the sound waves.", "Wavevectors q are in the reciprocal axes of the conventional cell.", "The values leave out spin–orbit coupling.", "The remaining notes are on the crystal's structure and ground state.", "The gap in r²SCAN+rVV10 is typically 20 to 30% too narrow, by our tests."], "caution": "Some of these results are doubtful; see the notes after them.", "values": {"has_imaginary_modes": false, "highest_frequency_cm-1": 693, "optical_frequencies_at_gamma_cm-1": [75, 118, 118, 158, 158, 162, 168, 190, 190, 250, 250, 252, 252, 288, 346, 416, 416, 430, 479, 479, 485, 485, 505, 521, 521, 629, 691], "frequencies_at_zone_boundary_cm-1": {"q = (0, 0, 3/2)": [19, 19, 30, 75, 115, 115, 158, 158, 163, 177, 190, 190, 251, 251, 252, 252, 281, 352, 416, 416, 430, 479, 479, 487, 487, 519, 519, 629, 666, 693], "q = (0, 1/2, 1)": [40, 76, 78, 101, 111, 114, 123, 142, 151, 162, 200, 204, 249, 256, 257, 288, 296, 366, 387, 432, 433, 441, 481, 483, 485, 503, 545, 614, 658, 680], "q = (1/2, 0, 1/2)": [42, 73, 76, 103, 108, 119, 126, 141, 151, 162, 202, 207, 244, 255, 255, 288, 298, 365, 389, 428, 431, 441, 481, 482, 484, 505, 586, 590, 658, 681]}, "dispersion_cm-1": {"(ζ, 0, 0)": {"ζ = 0": [0, 0, 0, 75, 118, 118, 158, 158, 162, 168, 190, 190, 250, 250, 252, 288, 320, 346, 416, 430, 477, 479, 479, 485, 505, 521, 521, 629, 634, 691], "ζ = 3/4*": [26, 50, 80, 85, 113, 120, 129, 145, 164, 167, 193, 198, 248, 253, 258, 283, 307, 353, 400, 439, 447, 456, 475, 480, 495, 514, 523, 633, 644, 686], "ζ = 3/2": [40, 76, 78, 101, 111, 114, 123, 142, 151, 162, 200, 204, 249, 256, 257, 288, 296, 366, 387, 432, 433, 441, 481, 483, 485, 503, 545, 614, 658, 680]}, "(ζ, ζ, 0)": {"ζ = 0": [0, 0, 0, 75, 118, 118, 158, 158, 162, 168, 190, 190, 250, 250, 252, 288, 320, 346, 416, 430, 477, 479, 479, 485, 505, 521, 521, 629, 634, 691], "ζ = 1/3*": [63, 65, 70, 97, 100, 126, 129, 131, 144, 193, 194, 198, 257, 259, 260, 287, 289, 368, 390, 413, 425, 462, 467, 471, 494, 502, 564, 601, 671, 671], "ζ = 1/2": [40, 76, 78, 101, 111, 114, 123, 142, 151, 162, 200, 204, 249, 256, 257, 288, 296, 366, 387, 432, 433, 441, 481, 483, 485, 503, 545, 614, 658, 680]}, "(0, 0, ζ)": {"ζ = 0": [0, 0, 0, 75, 118, 118, 158, 158, 162, 180, 190, 190, 250, 250, 252, 252, 291, 346, 416, 416, 430, 479, 479, 485, 485, 521, 521, 629, 668, 691], "ζ = 3/4*": [14, 14, 21, 75, 116, 116, 158, 158, 163, 178, 190, 190, 250, 250, 252, 252, 286, 349, 416, 416, 430, 479, 479, 486, 486, 520, 520, 629, 667, 692], "ζ = 3/2": [19, 19, 30, 75, 115, 115, 158, 158, 163, 177, 190, 190, 251, 251, 252, 252, 281, 352, 416, 416, 430, 479, 479, 487, 487, 519, 519, 629, 666, 693]}}, "density_of_states": {"bin_width_cm-1": 40, "percent_of_modes": [3, 8, 9, 10, 9, 2, 10, 6, 1, 5, 6, 9, 9, 2, 2, 3, 4, 2]}, "mean_frequency_cm-1": 312, "mean_frequency_by_element_cm-1": {"Hf": 158, "Sn": 135, "O": 422}, "debye_temperature_of_the_mean_frequency_K": 599, "widest_gap_cm-1": 35, "branch_groups": [{"branches": 12, "range_cm-1": [0, 207], "kinetic_energy_percent": {"Sn": 47, "Hf": 37, "O": 16}}, {"branches": 5, "range_cm-1": [242, 320], "kinetic_energy_percent": {"O": 69, "Hf": 25}}, {"branches": 1, "range_cm-1": [346, 368], "kinetic_energy_percent": {"O": 96}}, {"branches": 12, "range_cm-1": [386, 693], "kinetic_energy_percent": {"O": 97}}], "zero_point_energy_meV_per_atom": 58.0, "vibrational_free_energy_meV_per_atom": {"50 K": 58, "100 K": 55, "200 K": 43, "298 K": 22, "600 K": -78, "1000 K": -267}, "vibrational_entropy_J_per_K_mol_atoms": {"50 K": 2.6, "100 K": 7.3, "200 K": 16.3, "298 K": 23.6, "600 K": 39.0, "1000 K": 51.3}, "isochoric_heat_capacity_J_per_K_mol_atoms": {"50 K": 4.4, "100 K": 9.5, "200 K": 16.5, "298 K": 20.0, "600 K": 23.5, "1000 K": 24.4}, "isochoric_specific_heat_at_298_K_J_per_g_K": 0.29, "mean_on_site_force_constant_N_per_m": {"Hf": 381, "Sn": 162, "O": 190}, "rms_displacement_along_one_axis_at_298_K_Å": null, "rms_displacement_along_one_axis_at_0_K_Å": null, "rms_displacement_by_axis_at_298_K_Å": null}, "structure": {"cell": {"a": 5.376, "c": 20.384}, "sites": [["Hf", "6c", 0, 0, 0.1674], ["Sn", "6c", 0, 0, 0.3921], ["O", "18f", 0.0014, 0.3442, 0.5539]], "relaxed_in": "r²SCAN+rVV10", "starting_structure": "a calculated one from the Materials Project"}, "ground_state": {"method": "r²SCAN+rVV10", "program": "dft", "energy_above_hull_meV_per_atom": 149, "magnetic_order": "none"}, "notes_on_the_results": {"notes": ["No mode is imaginary at the wavevectors that were calculated. Between them the interpolation dips to 5i cm⁻¹ in a few modes, which is probably its own error. Calculated directly at q = (1/8, 0, 1/8), where it gave 3i, the lowest mode is 12 cm⁻¹.", "The optical frequencies at Γ are without the shift of the longitudinal modes, which takes none above the highest.", "The zone's boundary is listed only where a wave doubles the cell. The softest mode there has 53% of its kinetic energy on Hf, 33% on Sn and 14% on O, and moves the atoms mostly perpendicular to c.", "The displacements are unsettled and may be far off, and the sums at 50 to 200 K are less sure than the rest, since they rest on the longest waves, which the interpolation makes too soft.", "The dispersion's lines are in the reciprocal axes of the conventional cell, and run from Γ up to the wave that doubles the primitive cell. A point with * is interpolated, which is least sure for the lowest branches, and can make a real mode imaginary. At ζ = 0 the longitudinal modes have their shift for that direction. Here the interpolation may well make the lowest modes too soft.", "The remaining notes are on the crystal's structure and ground state.", "Learned potentials relaxed some other structures of this formula and put them higher, and DFT didn't calculate them, so one may still be lower."]}, "run_times": {"this_property": ["r²SCAN+rVV10 single point, 2 runs (10 atoms): 15 s (200 k-points) and 25 s (240 k-points) on 4 vCPUs (AMD EPYC).", "r²SCAN+rVV10 single point, 62 runs: from 9 s (10 atoms, 200 k-points) to 2.8 min (80 atoms, 30 k-points) on 16 vCPUs, summing to 46 min.", "r²SCAN DFPT permittivity and Born charges with their ground state (10 atoms, 81 k-points, further k-points of its own for the field's response): 10 s on 16 vCPUs (AMD EPYC).", "phonopy, phonon spectrum and thermal properties from given force constants (10 atoms): 4 s on 4 vCPUs (Intel Xeon).", "phonopy, phonon density of states from given force constants (10 atoms): 4 s on 4 vCPUs (Intel Xeon).", "phonopy, phonon dispersion from given force constants (10 atoms): 2 s on 4 vCPUs (Intel Xeon).", "Together these used 12 vCPU-hours."]}}